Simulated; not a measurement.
{"formula": "Rb2AsCl3F2", "space_group": "P-1", "property": "refractive index and optical absorption", "method": {"name": "r²SCAN+rVV10 by independent particles, moved to HSE06's gap, without excitons, local fields, phonons or spin–orbit coupling", "program": "dft", "known_error": "In our tests on 54 crystals with direct gaps over 1.2 eV, it missed the refractive index measured below the gap by 3% on average, while Abbe numbers were about a quarter too high, and absorption near the edge was often only half the measured."}, "notes": ["The onsets rest on HSE06's gap, which is too narrow in such halides, and leave out excitons, which lower a real edge and so take back part of that error. In our tests on five, that gap lay from 1.5 eV under the measured edge of absorption to 0.3 above it.", "Coordinates of k are in the reciprocal axes of the conventional cell.", "The remaining notes are on the crystal's structure and ground state.", "The gap of a halide in r²SCAN+rVV10 is typically 25 to 35% too narrow, by our tests."], "values": {"refractive_index_at_long_wavelengths": 1.79, "electronic_permittivity": 3.19, "refractive_index_at_589_nm": 1.83, "refractive_index_at_589_nm_by_polarisation": {"nearly perpendicular to the ab plane": 1.8, "at 29° from b": 1.84, "at 59° from a": 1.86}, "birefringence_at_long_wavelengths": 0.046, "birefringence_at_589_nm": 0.057, "abbe_number": 23, "onset_of_direct_absorption_at_1_per_μm_eV": 4.51, "onset_above_band_gap_eV": 0.19, "onset_of_direct_absorption_at_10_per_μm_eV": 4.52, "direct_absorption_at_589_nm_per_μm": 0, "efficiency_of_an_ideal_solar_cell_0.5_μm_thick_by_direct_absorption_percent": 0.0}, "structure": {"cell": {"a": 7.277, "b": 7.281, "c": 12.766, "alpha": 84.56, "beta": 79.05, "gamma": 60.13}, "sites": [["Rb", "2i", 0.1048, 0.003, 0.6788], ["Rb", "2i", 0.3029, 0.3337, 0.0906], ["Rb", "2i", 0.4359, 0.3347, 0.6863], ["As", "1a", 0, 0, 0], ["As", "2i", 0.2006, 0.3357, 0.3902], ["Cl", "1f", 0.5, 0, 0.5], ["Cl", "2i", 0.1607, 0.6782, 0.885], ["Cl", "2i", 0.1863, 0.6777, 0.4995], ["Cl", "2i", 0.2389, 0.1223, 0.8854], ["Cl", "2i", 0.2843, 0.8, 0.1147], ["F", "2i", 0.0255, 0.5375, 0.307], ["F", "2i", 0.2287, 0.1362, 0.306], ["F", "2i", 0.4271, 0.3363, 0.3057]], "relaxed_in": "r²SCAN+rVV10", "starting_structure": "a guess, made by putting other elements into another crystal's structure, and relaxing or resizing it with learned potentials"}, "ground_state": {"method": "r²SCAN+rVV10", "program": "dft", "energy_above_hull_meV_per_atom": 0, "magnetic_order": "none"}, "notes_on_the_results": {"notes": ["Every transition is moved up by 0.64 eV, which makes the least direct gap 4.51 eV, as in HSE06. The band gap in HSE06 is 4.31 eV, and without phonons nothing is absorbed between the two.", "The transition across r²SCAN+rVV10's least direct gap, at the zone-boundary point k = (0.5, 0, 0), is allowed: its Kane energy 2|p|²/m is 1.53 eV, as a mean over polarisations.", "Up to 12 eV, the mean ε₂, smoothed by 0.1 eV, has peaks of 3.4 at 4.9 eV, 2.4 at 5.4 eV, 6.1 at 6.7 eV and 3.5 at 10.0 eV."]}, "run_times": {"this_property": ["HSE06 single point with band energies (24 atoms, 12 k-points, bands at 8 k-points): 79 s on 16 vCPUs (Intel Xeon).", "r²SCAN+rVV10 single point with independent-particle optics (24 atoms, 32 k-points, 208 bands, k·p interpolation between the k-points): 74 s on 16 vCPUs (Intel Xeon).", "r²SCAN+rVV10 single point with independent-particle optics (24 atoms, 32 k-points, 1 k-point for the optics, 54 empty bands): 42 s on 16 vCPUs (Intel Xeon).", "Together these used 52 vCPU-minutes."]}}